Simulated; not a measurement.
{"formula": "Yb2Be2NiSi2O10", "space_group": "P2_1/c", "property": "orbital make-up of the electronic states", "method": {"name": "r²SCAN+U (U = 2.4 eV on Ni), with Löwdin's projections of the states", "program": "our DFT code", "known_error": "In our tests on eleven compounds of Cr to Ni, VASP's U, which acts on other orbitals than our DFT code's, gave the d states 1 to 9 points more of the valence edge, in one made the lowest empty state another band's, and moved the d states' centre up by up to 0.4 eV and the anion's p down by up to 0.6 in the five where those were compared, while another choice of orbitals often changes a share by 10 to 60% of itself."}, "notes": ["Our DFT code projects the states on free atoms' orbitals, made orthogonal by Löwdin's method, and our own script averages over energy, so counts and shares are approximate.", "A shell's centre is the mean energy of the middle 80% of its filled states, over all its element's atoms, and its marks are the means around their 10% and 90% points. Its count includes its share of the bonds, so a formally empty shell has one too.", "What a shell has below the lowest energy that is counted, as in the 2s bands of N, O and F, is left out, so its count can be short.", "Energies are from the valence-band top, and states are counted down to −12 eV. A shell may have gaps between its marks, so its centre is a mean and needn't be a level. Weight in a distant band can pull a mark far out, and the centre too.", "The U lowers the filled states of the shell that it acts on and raises the empty ones, so these figures depend on its size.", "The shares of the highest filled and the lowest empty state are means over any states that are degenerate with them. Those within 0.3 eV can differ, since a flatter band nearby can outweigh that state.", "The rest of the states lies in shells that aren't named, such as most elements' outer s, or in no orbital, as between the atoms. Most metals' empty p shells aren't projected on, so their neighbours' counts and shares take in part of that weight.", "The d shell of Yb is wide enough to take in part of the neighbours' states, so its weight in the filled states can be too high.", "These states are calculated without spin–orbit coupling, which would split Yb 4f.", "The remaining notes are on the crystal's structure and ground state.", "r²SCAN binds trivalent Yb too weakly, by about 0.6 eV for each Yb atom beyond its usual error, and divalent YbCl₂ by 0.4, in our tests against measurement. It also puts Yb's filled 4f levels too high, which narrows the gap of a compound of divalent Yb or closes it.", "Beside the open 4f shell of trivalent Ce, Eu or Yb, the gap in r²SCAN+U usually opens at the 4f levels, and was 4 to 8 times too narrow in our tests on five oxides.", "r²SCAN+U can choose the wrong magnetic order, or give one to a crystal that really has none."], "caution": "The crystal's structure or ground state is in some doubt; see the notes after the results.", "structure": {"cell": {"a": 4.677, "b": 7.387, "c": 9.866, "beta": 89.9}, "sites": [["Yb", "4e", -0.0005, 0.1062, 0.3271], ["Be", "4e", 0.4589, 0.0863, 0.8363], ["Ni", "2a", 0, 0, 0], ["Si", "4e", 0.5159, 0.2185, 0.577], ["O", "4e", 0.2055, 0.5895, 0.669], ["O", "4e", 0.2424, 0.5796, 0.9741], ["O", "4e", 0.3096, 0.2095, 0.9545], ["O", "4e", 0.3016, 0.6096, 0.3616], ["O", "4e", 0.3023, 0.1542, 0.698]], "relaxed_in": "r²SCAN+U (U = 2.4 eV on Ni)", "starting_structure": "a calculated one from the Materials Project"}, "values": {"filled_shells": {"Yb 5d": {"electrons_per_atom": 1.1, "centre_eV": -3.62, "lower_mark_eV": -6.1, "upper_mark_eV": -1.4}, "Yb 4f": {"electrons_per_atom": 13.0, "centre_eV": -1.79, "lower_mark_eV": -2.8, "upper_mark_eV": -0.8}, "Ni 3d": {"electrons_per_atom": 8.2, "centre_eV": -2.69, "lower_mark_eV": -5.2, "upper_mark_eV": -1.0}, "Si 3p": {"electrons_per_atom": 0.9, "centre_eV": -5.11, "lower_mark_eV": -6.5, "upper_mark_eV": -3.0}, "O 2p": {"electrons_per_atom": 5.1, "centre_eV": -3.26, "lower_mark_eV": -6.1, "upper_mark_eV": -1.1}}, "shares_within_0.3_eV_of_the_valence_band_top_percent": {"O 2p": 67, "Ni 3d": 20, "Yb 4f": 7, "Yb 5d": 1, "the rest": 4}, "shares_within_0.3_eV_of_the_conduction_band_bottom_percent": {"Yb 4f": 91, "O 2p": 7, "the rest": 1}, "shares_of_the_highest_filled_state_percent": {"O 2p": 70, "Ni 3d": 18, "Yb 4f": 8, "Yb 5d": 2, "the rest": 3}, "shares_of_the_lowest_empty_state_percent": {"Yb 4f": 96, "O 2p": 3, "the rest": 1}}, "ground_state": {"method": "r²SCAN+U", "program": "our DFT code", "energy_above_hull_meV_per_atom": 0, "magnetic_order": "ferrimagnetic"}, "notes_on_the_results": {"notes": ["The remaining notes are on the crystal's structure and ground state.", "The electrons with a U may settle in several states, and this is the lowest that a search found in this cell.", "The ground state's band edges weren't searched for again with spin–orbit coupling, so its gap with that may be too wide."]}, "run_times": {"this_property": ["Our DFT code, r²SCAN+U single point with density of states (34 atoms, 72 k-points, 576-point k-mesh for the density of states, spin-polarised): 13 min on 16 vCPUs (AMD EPYC)."]}}